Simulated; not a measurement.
{"material": "amorphous SiO₂/largely crystalline HfO₂ with an oxide layer of 50% Be and 50% P", "family": "dipole layers between amorphous silica and largely crystalline hafnia", "design": {"dopant": "Be", "codopant": "P", "share": 50}, "added_cations_1e14_per_cm2": {"Be": 3.63, "P": 3.63}, "method": "Learned potentials made this structure. NEP89 quenched the two films, and PET-MAD relaxed them, and then, with every mass set to 25 u, melted the middle of the stack at 5000 K, held it at 3200 K for 4.5 ps, cooled it to 1400 K in 9 ps and then to 100 K, and relaxed it. r²SCAN at 500 eV (PAW, Γ point, dipole correction) then relaxed it for up to 12 steps, towards 0.12 eV/Å. Atoms tagged 0 stayed where the potentials put them, and those tagged 2 moved as one body. The undoped stacks' and crystalline oxides' values were calculated beforehand in the DFT code, with the same PAW files. A threshold shift is the vacuum step of a blank, which is the same stack with a layer of HfO₂, less this stack's. In trials with P alone, no chain of bonds joined the silica to the hafnia in 3 of 16 cells. The shift of such a cell is that of two separate faces with the oxide between them, and not of a bonded gate stack.", "check_against_measurements": "This method missed its check: for six elements, differences between mean shifts were 0.32 V off, where 0.25 was allowed and predicting no change gives 0.44. That supports a large change's direction, and not its size. The other quantities are unchecked. No measured shift was compared for Be. No measured shift was compared for P.", "limits": "There is no silicon channel, gate metal or fixed charge, and the layer was put at the interface by hand. The potentials have no explicit long-range electrostatics. PET-MAD's energies favour large dipoles more than r²SCAN's do, so it probably exaggerates differences between layers. The slab's free faces can set its gap. The melt's height is fixed by an assumed volume for each oxide, which the added thickness mostly repeats.", "note": "This is one small glass. Its step scatters from glass to glass by 0.6 to 1.2 V, depending on the layer, so only the mean of many is a prediction. A state's shares are as the DFT code divides it among the atoms, and another division would give other shares.", "zero_of_the_shifts": "The blank only adds HfO₂ to HfO₂, which should shift nothing, yet its vacuum step lies 0.26 ± 0.05 V from that of the stack with no layer, for an unknown cause. So the zero of these shifts is unsure by about that much, and those from the blank were mostly more negative than the measured ones. This layer's mean shift is negative from the blank and positive from the stack with no layer, so the calculation doesn't show which way it moves a threshold.", "threshold_shift_of_all_cells_V": {"mean": -0.254, "standard_error": 0.106, "cells": 126, "mean_from_the_stack_with_no_layer": 0.026}, "r2SCAN": {"vacuum_step_hafnia_less_silica_eV": -2.025, "slab_gap_eV": 3.959, "highest_filled_state_shares": {"Si": 0.0, "O": 0.95, "Hf": 0.05, "P": 0.0, "Be": 0.0}, "lowest_empty_state_shares": {"Si": 0.0, "O": 0.39, "Hf": 0.6, "P": 0.0, "Be": 0.0}, "threshold_shift_V": 0.184, "largest_force_left_eV_per_angstrom": 0.328, "dopants": {"Be": {"effective_coordination_number": 3.07, "oxygen_bond_angstrom": 1.56, "share_of_its_oxygens_on_Si": 0.38, "share_of_its_oxygens_on_Hf": 0.54}, "P": {"effective_coordination_number": 3.88, "oxygen_bond_angstrom": 1.537, "share_of_its_oxygens_on_Si": 0.12, "share_of_its_oxygens_on_Hf": 0.75}}, "Si_O_Si_bridges": 44, "oxygens_on_one_Si": 8, "O_O_bonds": 0}, "structure_from_the_learned_potentials": {"cell_angstrom": [10.5, 10.5, 29.0], "elements": "Si O O O O Si Si O O O Si O Si O O Si Si O Si Si O O O O O O O Si O O Si O O O O O O O Si O Si Si O O Si O Si O O O O Si O O O O Si O O O Si O O Si O O Si O O Si Si Si O O O O Hf O O Hf Hf O O O O O Hf O O O O O Hf O O O Hf O O O O O O Hf O O Hf Hf Hf O O O O O Hf O O Hf Hf Hf O O Hf O O Hf O O O O Hf Hf O O Hf O Hf O Hf Hf O Hf Hf O P P O O O P Be O O O O O O O Be O O P O O Be Be", "tags": "1111101001001000110101010100110100111100100110101001001000011110010110111121112112111211121211222122111121221212211111122222212121221122221222221111111111111111111111", "positions_angstrom": [[5.812, 8.185, 15.678], [6.885, 8.344, 12.325], [2.797, 9.396, 11.148], [8.944, 10.024, 12.492], [7.572, 4.622, 13.032], [1.683, 9.349, 5.971], [9.271, 6.74, 9.726], [3.358, 4.165, 8.567], [4.925, 0.256, 5.728], [8.746, 7.996, 10.635], [9.61, 0.079, 6.155], [5.833, 0.377, 8.195], [1.053, 2.572, 12.912], [0.012, 7.313, 8.847], [5.95, 8.423, 5.399], [5.747, 9.278, 8.465], [7.773, 2.289, 10.007], [1.552, 2.602, 14.406], [7.364, 8.308, 6.243], [5.973, 1.878, 12.145], [2.105, 6.207, 7.814], [9.847, 5.736, 10.895], [8.967, 1.576, 5.977], [7.483, 1.826, 12.963], [4.511, 8.769, 7.52], [5.679, 8.616, 9.971], [7.072, 8.589, 7.826], [4.584, 9.181, 5.926], [8.993, 1.526, 10.767], [1.816, 1.441, 11.999], [1.116, 0.447, 8.276], [5.533, 3.464, 12.034], [8.209, 4.13, 6.667], [3.106, 8.949, 5.248], [1.573, 4.839, 10.079], [1.66, 6.842, 11.819], [6.445, 1.506, 10.602], [5.017, 0.901, 12.932], [8.014, 2.541, 6.899], [8.266, 6.064, 8.568], [8.485, 8.482, 12.171], [0.682, 6.831, 7.442], [0.907, 7.991, 6.364], [9.963, 2.106, 13.044], [5.799, 7.644, 11.324], [1.533, 2.036, 8.261], [8.857, 1.142, 12.328], [8.243, 2.182, 8.471], [0.951, 4.141, 12.399], [2.145, 10.183, 7.283], [6.48, 2.259, 6.492], [2.368, 0.49, 10.768], [10.131, 0.107, 7.713], [10.202, 5.732, 6.787], [6.999, 8.796, 16.648], [7.892, 6.78, 6.074], [8.597, 5.654, 7.018], [3.987, 2.076, 7.301], [8.492, 9.428, 5.836], [6.264, 6.059, 11.135], [0.873, 5.426, 11.4], [3.356, 6.771, 9.912], [7.571, 3.847, 10.457], [5.31, 1.259, 6.932], [0.48, 10.253, 5.277], [3.342, 1.535, 9.872], [3.064, 2.584, 8.499], [1.113, 0.06, 9.824], [4.358, 7.618, 12.062], [2.675, 5.5, 9.134], [2.962, 7.719, 11.239], [6.708, 4.572, 11.666], [1.594, 9.126, 18.618], [4.221, 1.157, 15.485], [1.909, 9.376, 21.938], [9.297, 3.633, 18.838], [7.428, 9.593, 18.386], [4.902, 2.477, 17.595], [8.908, 9.376, 21.937], [3.567, 9.369, 18.231], [3.553, 4.253, 18.495], [3.659, 9.05, 23.751], [5.16, 9.295, 14.766], [1.566, 3.493, 18.967], [0.333, 6.81, 18.124], [1.905, 1.403, 21.737], [7.383, 4.433, 18.108], [8.073, 6.272, 17.762], [3.65, 5.448, 20.106], [5.408, 4.124, 21.937], [7.526, 3.988, 16.161], [8.909, 4.128, 21.94], [5.466, 6.63, 19.665], [5.433, 10.373, 18.266], [3.658, 1.357, 23.691], [0.157, 6.609, 23.702], [3.66, 10.488, 22.22], [9.673, 5.377, 14.595], [7.158, 6.608, 23.696], [1.909, 4.127, 21.935], [5.426, 5.124, 18.244], [7.287, 0.37, 20.062], [3.805, 7.937, 19.556], [5.384, 1.457, 19.568], [0.161, 3.798, 23.75], [7.244, 5.519, 20.104], [5.408, 7.903, 23.327], [0.157, 10.49, 22.221], [8.452, 3.698, 14.514], [7.157, 3.798, 23.752], [0.144, 5.467, 20.121], [0.157, 9.051, 23.75], [8.906, 1.404, 21.74], [0.132, 0.991, 19.935], [2.014, 1.582, 19.621], [9.081, 7.547, 15.787], [3.56, 0.18, 20.048], [8.804, 1.86, 19.676], [9.058, 7.016, 19.544], [8.908, 7.904, 23.328], [8.909, 6.655, 21.743], [3.66, 6.607, 23.699], [5.408, 2.652, 23.326], [5.406, 1.403, 21.741], [0.158, 1.357, 23.693], [1.598, 7.273, 19.699], [7.156, 9.049, 23.751], [9.217, 8.749, 18.297], [5.406, 6.651, 21.743], [10.243, 10.274, 16.178], [8.908, 2.652, 23.326], [1.907, 7.905, 23.331], [6.97, 8.055, 19.561], [6.916, 2.772, 19.337], [0.159, 5.242, 22.228], [5.409, 9.374, 21.935], [3.659, 5.241, 22.226], [7.159, 1.356, 23.698], [0.327, 8.406, 16.929], [7.159, 5.24, 22.225], [1.907, 6.655, 21.746], [1.908, 2.652, 23.323], [7.16, 10.49, 22.224], [3.658, 3.798, 23.751], [3.343, 6.986, 16.389], [3.789, 1.858, 16.723], [0.048, 8.075, 20.458], [8.723, 0.967, 17.765], [3.794, 2.719, 19.841], [9.678, 1.157, 16.492], [1.458, 2.672, 15.87], [2.854, 3.098, 16.558], [4.689, 7.777, 16.972], [0.72, 7.419, 14.928], [6.574, 6.826, 15.351], [8.848, 1.764, 15.379], [2.91, 0.906, 17.638], [2.892, 6.031, 17.53], [0.209, 4.238, 19.186], [0.34, 2.115, 16.821], [9.275, 7.492, 13.243], [9.836, 6.913, 14.592], [2.473, 8.294, 16.54], [3.605, 6.41, 15.08], [4.839, 0.207, 14.298], [7.711, 7.095, 16.419]]}, "structure_after_r2SCAN": {"cell_angstrom": [10.5, 10.5, 29.0], "elements": "Si O O O O Si Si O O O Si O Si O O Si Si O Si Si O O O O O O O Si O O Si O O O O O O O Si O Si Si O O Si O Si O O O O Si O O O O Si O O O Si O O Si O O Si O O Si Si Si O O O O Hf O O Hf Hf O O O O O Hf O O O O O Hf O O O Hf O O O O O O Hf O O Hf Hf Hf O O O O O Hf O O Hf Hf Hf O O Hf O O Hf O O O O Hf Hf O O Hf O Hf O Hf Hf O Hf Hf O P P O O O P Be O O O O O O O Be O O P O O Be Be", "tags": "1111101001001000110101010100110100111100100110101001001000011110010110111121112112111211121211222122111121221212211111122222212121221122221222221111111111111111111111", "positions_angstrom": [[5.845, 8.853, 15.534], [6.865, 8.405, 12.302], [2.798, 9.4, 11.138], [8.839, 10.159, 12.294], [7.646, 4.99, 12.892], [1.683, 9.349, 5.971], [9.249, 6.776, 9.7], [3.358, 4.165, 8.567], [4.925, 0.256, 5.728], [8.676, 8.06, 10.525], [9.61, 0.079, 6.155], [5.833, 0.377, 8.195], [1.063, 2.565, 12.878], [0.012, 7.313, 8.847], [5.95, 8.423, 5.399], [5.747, 9.278, 8.465], [7.81, 2.458, 9.978], [1.663, 2.715, 14.333], [7.364, 8.308, 6.243], [5.995, 2.101, 12.048], [2.105, 6.207, 7.814], [9.828, 5.815, 10.896], [8.967, 1.576, 5.977], [7.456, 1.918, 12.878], [4.511, 8.769, 7.52], [5.636, 8.714, 9.983], [7.072, 8.589, 7.826], [4.584, 9.181, 5.926], [9.054, 1.804, 10.773], [1.895, 1.485, 11.97], [1.116, 0.447, 8.276], [5.619, 3.701, 11.992], [8.209, 4.13, 6.667], [3.106, 8.949, 5.248], [1.56, 4.855, 10.081], [1.661, 6.834, 11.838], [6.451, 1.717, 10.517], [4.881, 1.249, 12.751], [8.014, 2.541, 6.899], [8.266, 6.064, 8.568], [8.434, 8.63, 12.024], [0.682, 6.831, 7.442], [0.907, 7.991, 6.364], [10.09, 1.905, 13.075], [5.768, 7.735, 11.3], [1.533, 2.036, 8.261], [8.851, 1.279, 12.283], [8.243, 2.182, 8.471], [0.812, 4.145, 12.378], [2.145, 10.183, 7.283], [6.48, 2.259, 6.492], [2.395, 0.504, 10.755], [10.131, 0.107, 7.713], [10.202, 5.732, 6.787], [7.04, 9.546, 16.439], [7.892, 6.78, 6.074], [8.597, 5.654, 7.018], [3.987, 2.076, 7.301], [8.492, 9.428, 5.836], [6.259, 6.206, 10.968], [0.839, 5.443, 11.388], [3.342, 6.775, 9.92], [7.616, 4.03, 10.366], [5.31, 1.259, 6.932], [0.48, 10.253, 5.277], [3.363, 1.531, 9.844], [3.064, 2.584, 8.499], [1.124, 0.071, 9.826], [4.347, 7.638, 12.062], [2.675, 5.5, 9.134], [2.948, 7.728, 11.241], [6.763, 4.778, 11.546], [1.626, 10.022, 18.34], [4.412, 1.938, 15.316], [1.915, 10.283, 21.697], [9.317, 4.478, 18.632], [7.458, 10.432, 18.138], [4.949, 3.342, 17.393], [8.913, 10.283, 21.695], [3.62, 10.225, 17.968], [3.566, 5.095, 18.275], [3.665, 9.956, 23.51], [5.079, 9.924, 14.684], [1.576, 4.356, 18.739], [0.379, 7.686, 17.902], [1.91, 2.31, 21.495], [7.366, 5.296, 17.994], [8.16, 7.083, 17.565], [3.625, 6.344, 19.86], [5.414, 5.031, 21.696], [7.347, 4.775, 16.081], [8.915, 5.035, 21.699], [5.451, 7.532, 19.423], [5.464, 11.227, 18.015], [3.663, 2.264, 23.45], [0.163, 7.516, 23.46], [3.665, 11.396, 21.979], [9.801, 6.029, 14.743], [7.164, 7.515, 23.455], [1.915, 5.034, 21.694], [5.419, 5.988, 18.065], [7.298, 1.223, 19.82], [3.804, 8.842, 19.352], [5.396, 2.308, 19.335], [0.166, 4.705, 23.509], [7.234, 6.409, 19.884], [5.414, 8.81, 23.086], [0.163, 11.398, 21.98], [8.442, 4.54, 14.572], [7.162, 4.705, 23.511], [0.152, 6.34, 19.878], [0.163, 9.958, 23.509], [8.912, 2.311, 21.499], [0.144, 1.827, 19.726], [2.015, 2.431, 19.359], [9.155, 8.348, 15.556], [3.578, 1.056, 19.801], [8.821, 2.706, 19.453], [9.101, 7.9, 19.318], [8.913, 8.811, 23.086], [8.915, 7.562, 21.501], [3.665, 7.514, 23.458], [5.413, 3.559, 23.085], [5.411, 2.31, 21.499], [0.163, 2.264, 23.452], [1.642, 8.159, 19.473], [7.162, 9.956, 23.51], [9.25, 9.599, 18.049], [5.412, 7.558, 21.502], [10.243, 11.085, 15.932], [8.914, 3.559, 23.085], [1.913, 8.812, 23.089], [6.986, 8.916, 19.318], [6.934, 3.63, 19.182], [0.164, 6.15, 21.986], [5.415, 10.281, 21.693], [3.665, 6.148, 21.984], [7.164, 2.263, 23.456], [0.392, 9.251, 16.7], [7.164, 6.146, 21.984], [1.912, 7.562, 21.504], [1.914, 3.559, 23.081], [7.165, 11.397, 21.982], [3.664, 4.705, 23.509], [3.393, 7.785, 16.209], [3.886, 2.688, 16.485], [0.087, 8.963, 20.217], [8.748, 1.783, 17.549], [3.796, 3.577, 19.615], [9.753, 1.963, 16.328], [1.558, 3.248, 15.693], [2.919, 3.891, 16.258], [4.752, 8.494, 16.876], [0.827, 8.102, 14.774], [6.656, 7.523, 15.22], [8.973, 2.688, 15.239], [2.978, 1.751, 17.389], [2.856, 6.851, 17.32], [0.223, 5.11, 18.939], [0.441, 2.854, 16.737], [9.385, 7.78, 13.085], [9.956, 7.549, 14.5], [2.567, 9.122, 16.311], [3.723, 7.201, 14.921], [4.765, 0.811, 14.19], [7.801, 7.904, 16.24]]}, "run_times": ["melt and quench of 2 cells with the learned potential PET-MAD, 64 runs (166 atoms): 2,256 to 5,092 s each on 4 vCPUs (AMD EPYC, Intel Xeon).", "r²SCAN relaxation, 126 runs (166 atoms): 120 to 810 s each on 16 vCPUs (AMD EPYC, Intel Xeon).", "HSE06 single point, 4 runs (166 atoms): 592 to 668 s each on 16 vCPUs (AMD EPYC, Intel Xeon)."]}